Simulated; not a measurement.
{"formula": "MgNiSn2", "space_group": "Cmmm", "property": "relaxed structure and formation energy", "method": {"name": "r²SCAN", "program": "dft", "known_error": "On alloys and other crystals with few anions or none in our tests, it missed measured formation enthalpies by 0.05 eV per atom and volumes by 1.5% on average. Its competing phases and elements may have used any of our builds. Put on one zero, their energies agreed within 0.13 meV per atom in nine of ten, but about one magnetic run in fifty ended in another state."}, "notes": ["A learned potential took the relaxation's first steps, and DFT finished it. No distortion of lower symmetry was looked for, except any that an order of spins or orbitals brings, so the crystal may be unstable against one.", "The values with spin–orbit coupling rest on a further run, with no atom moved. All the others leave it out.", "The hull is built from a list of measured and predicted phases of these elements, in the same method. Most of those were relaxed by a learned potential and then loosely by DFT, which in a few left the potential's cell as it was.", "In our tests the cohesive energies of 22 transition metals missed by 0.4 eV per atom on average, and a compound carries its elements' errors in proportion.", "The states at the Fermi level are averaged over about 0.1 eV.", "The formation energy is relative to hcp Mg, ferromagnetic fcc Ni and grey Sn.", "r²SCAN puts grey tin, the reference for Sn, about 0.1 eV per atom too far below white tin, the metal (against the real difference in Mehl et al., arXiv:2010.07168). So a metal's formation energy can be about 0.1 eV too high for each Sn atom, as our fit to measured intermetallics also finds, with a wide scatter. That changes its energy above the hull only where elemental Sn is a competing phase."], "values": {"formation_energy_eV_per_atom": -0.119, "energy_above_hull_meV_per_atom": 87, "cohesive_energy_eV_per_atom": 3.34, "band_gap_eV": 0.0, "states_at_fermi_level_per_eV_per_atom": 0.32, "unenhanced_sommerfeld_coefficient_mJ_per_K2_per_mol_of_atoms": 0.75, "density_g_per_cm3": 6.29, "volume_Å3_per_atom": 21.14, "magnetic_order": "none", "formation_energy_with_spin_orbit_eV_per_atom": -0.118, "band_gap_with_spin_orbit_eV": 0.0, "states_at_fermi_level_with_spin_orbit_per_eV_per_atom": 0.32, "dimensions_of_bonding": 3, "is_polar": false, "nearest_neighbours_Å": {"Ni–Sn": 2.58, "Mg–Ni": 2.77}, "neighbours": {"Mg": "4 Ni at 2.77 Å, 4 Sn at 3.08 Å and 2 Mg at 3.10 Å", "Ni": "4 Sn at 2.58 Å and 4 Mg at 2.77 Å", "Sn": "2 Ni at 2.58 Å (74° apart), 4 Sn (2 at 2.93 and 2 at 3.10 Å) and 2 Mg at 3.08 Å"}, "shortest_distances_of_other_pairs_Å": {"Ni–Ni": 3.1}, "lowest_mixture_of_other_formulas": [{"formula": "MgNiSn", "space_group": "Pnma", "share_of_atoms": 0.75, "formation_energy_eV_per_atom": -0.274, "structure_is_from": "Alexandria"}, {"formula": "Sn", "share_of_atoms": 0.25}], "energy_above_that_mixture_meV_per_atom": 87}, "structure": {"cell": {"a": 4.582, "b": 11.903, "c": 3.102}, "sites": [["Mg", "2a", 0, 0, 0], ["Ni", "2c", 0.5, 0, 0.5], ["Sn", "4i", 0, 0.327, 0]], "relaxed_in": "r²SCAN", "before_relaxation": {"source": "a calculated one from the Alexandria database", "space_group": "Cmcm", "cell": {"a": 12.13, "b": 4.636, "c": 6.189}, "sites": [["Mg", "4c", 0, 0.4851, 0.25], ["Ni", "4a", 0, 0, 0], ["Sn", "8g", 0.1728, 0.9659, 0.25]]}}, "notes_on_the_results": {"notes": ["The crystal's relaxation began in space group Cmcm with 8 atoms in the primitive cell, and ended within 0.03 Å of the higher symmetry of space group Cmmm.", "Another structure of this formula, one from Alexandria in space group Cmcm, lies 4 meV per atom above the crystal, which counts as a tie, and its volume is about 6% smaller.", "No lower state came from starting with parallel or opposed spins."]}, "run_times": {"relaxation_and_ground_state": ["The learned potential PET-OMat, first guess at the structure, which DFT may not use (8 atoms): 5 s on 4 vCPUs (AMD EPYC).", "r²SCAN single point, 13 runs: from 9 s (4 atoms, 384 k-points, light settings) to 32 s (8 atoms, 192 k-points, spin-polarised, light settings) on 4 vCPUs (Intel Xeon), summing to 3.9 min.", "r²SCAN relaxation, 4 runs: from 9 s (8 atoms, 240 k-points, 5 steps) to 29 s (8 atoms, 600 k-points, 7 steps) on 16 vCPUs (Intel Xeon), summing to 72 s.", "r²SCAN relaxation (4 atoms, 432 k-points, 5 steps): 15 s on 4 vCPUs (Intel Xeon).", "r²SCAN single point with band energies (4 atoms, 560 k-points, bands at 400 k-points): 23 s on 4 vCPUs (Intel Xeon).", "r²SCAN single point with density of states (4 atoms, 2,250 k-points): 23 s on 16 vCPUs (Intel Xeon).", "r²SCAN+SOC single point with density of states (4 atoms, 2,250 k-points): 35 s on 16 vCPUs (Intel Xeon).", "Together these used 53 vCPU-minutes."]}}